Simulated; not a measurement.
{"formula": "Sc4AgInGa2", "space_group": "R-3m", "property": "orbital make-up of the electronic states", "method": {"name": "r²SCAN, with Löwdin's projections of the states", "program": "our DFT code", "known_error": "In our tests on 61 crystals, our DFT code and VASP agreed within 0.05 eV on a centre and 1 point on a share nine times in ten, but another choice of orbitals often changes a share by 10 to 60% of itself, and typically moves a centre by 0.1 eV, or by 0.3 for an early metal's d and 0.7 for a metal's p."}, "notes": ["Our DFT code projects the states on free atoms' orbitals, made orthogonal by Löwdin's method, and our own script averages over energy, so counts and shares are approximate.", "A shell's centre is the mean energy of the middle 80% of its filled states, over all its element's atoms, and its marks are the means around their 10% and 90% points. Its count includes its share of the bonds, so a formally empty shell has one too.", "Energies are from the Fermi level, and states are counted down to −12 eV, or −17 for Sc 3d, In 5s, In 5p, Ga 4s and Ga 4p. A shell may have gaps between its marks, so its centre is a mean and needn't be a level. Weight in a distant band can pull a mark far out, and the centre too.", "Densities of states are of both spins, and are converged to about 5%, except beside narrow peaks and in dips. Those at the Fermi level are averaged over about 0.1 eV, so beside a steep edge they take in its tail.", "The rest of the states lies in shells that aren't named, such as most elements' outer s, or in no orbital, as between the atoms. Most metals' empty p shells aren't projected on, so their neighbours' counts and shares take in part of that weight.", "The d shell of Sc is wide enough to take in part of the neighbours' states, so its weight in the filled states and at the Fermi level can be too high.", "These states are calculated without spin–orbit coupling, which would split In 5p."], "structure": {"cell": {"a": 4.828, "c": 23.777}, "sites": [["Sc", "6c", 0, 0, 0.1223], ["Sc", "6c", 0, 0, 0.3729], ["Ag", "3a", 0, 0, 0], ["In", "3b", 0, 0, 0.5], ["Ga", "6c", 0, 0, 0.2522]], "relaxed_in": "r²SCAN", "starting_structure": "a calculated one from the Alexandria database"}, "values": {"filled_shells": {"Sc 3d": {"electrons_per_atom": 1.9, "centre_eV": -1.82, "lower_mark_eV": -5.4, "upper_mark_eV": -0.2}, "Ag 4d": {"electrons_per_atom": 9.7, "centre_eV": -5.38, "lower_mark_eV": -5.7, "upper_mark_eV": -4.8}, "In 5s": {"electrons_per_atom": 1.2, "centre_eV": -6.19, "lower_mark_eV": -8.2, "upper_mark_eV": -3.2}, "In 5p": {"electrons_per_atom": 2.4, "centre_eV": -2.72, "lower_mark_eV": -6.6, "upper_mark_eV": -0.7}, "Ga 4s": {"electrons_per_atom": 1.3, "centre_eV": -6.57, "lower_mark_eV": -8.0, "upper_mark_eV": -3.3}, "Ga 4p": {"electrons_per_atom": 2.7, "centre_eV": -2.41, "lower_mark_eV": -5.3, "upper_mark_eV": -0.8}}, "states_at_the_fermi_level_per_eV_per_atom": 0.72, "mean_states_per_eV_per_atom_in_ranges_from_the_fermi_level": {"−1.5 to 0 eV": 0.55, "−0.3 to 0 eV": 0.6, "0 to 0.3 eV": 0.82, "0 to 1.5 eV": 1.09}, "shares_at_the_fermi_level_percent": {"Sc 3d": 78, "Ga 4p": 7, "In 5p": 6, "Ag 4d": 3, "Ga 4s": 1, "the rest": 5}, "states_at_the_fermi_level_per_eV_per_atom_of_its_element": {"Sc 3d": 1.13, "Ag 4d": 0.16, "In 5s": 0.024, "In 5p": 0.35, "Ga 4s": 0.023, "Ga 4p": 0.19}}, "ground_state": {"method": "r²SCAN", "program": "our DFT code", "energy_above_hull_meV_per_atom": 54, "magnetic_order": "none"}, "notes_on_the_results": {"notes": ["Within 1.5 eV of the Fermi level the density of states, per eV and atom and averaged over about 0.1 eV, is highest (1.57) at +1.35 eV. Within 1.5 eV of the Fermi level it is lowest (0.43) at +0.40 eV."]}, "run_times": {"this_property": ["Our DFT code, r²SCAN single point with density of states (8 atoms, 9×9×9 k-mesh, 16×16×16 k-mesh for the density of states): 25 s on 16 vCPUs (AMD EPYC)."]}}